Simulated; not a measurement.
{"formula": "MoIrZn2", "space_group": "P4mm", "property": "plasma frequency and Fermi velocity", "method": {"name": "r²SCAN", "program": "The DFT code and BoltzTraP2 26.3.1", "known_error": "In our tests on 28 metals, its plasma frequencies missed the measured ones by 13% in the median and were mostly too high, most of all in the magnets Fe and FeSn, at 1.7 and 2.6 times the measured."}, "notes": ["BoltzTraP2 interpolated the bands from 315 irreducible k-points. The sums over the Fermi surface are at 300 K, without spin–orbit coupling. The plasma frequency is Drude's, unscreened. All electrons are taken to have one mean free path λ, which isn't calculated. Correlations that make electrons heavier are left out."], "values": {"plasma_frequency_eV": 4.72, "rms_fermi_velocity_1e5_m_per_s": 5.83, "resistivity_times_mean_free_path_1e-16_ohm_m2": 13.6, "lowest_plasma_frequency_eV": 4.22, "highest_plasma_frequency_eV": 4.95, "resistivity_times_mean_free_path_along_best_axis_1e-16_ohm_m2": 12.2, "resistivity_times_mean_free_path_along_worst_axis_1e-16_ohm_m2": 17.3}, "structure": {"cell": {"a": 2.854, "c": 6.97}, "sites": [["Mo", "1a", 0, 0, 0], ["Ir", "1b", 0.5, 0.5, 0.2477], ["Zn", "1a", 0, 0, 0.4938], ["Zn", "1b", 0.5, 0.5, 0.7344]], "relaxed_in": "r²SCAN", "starting_structure": "a calculated one from the Alexandria database"}, "ground_state": {"method": "r²SCAN", "program": "dft", "energy_above_hull_meV_per_atom": 57, "magnetic_order": "none"}, "notes_on_the_results": {"notes": ["The plasma frequency is 4.95 eV in the ab plane and 4.22 along c, with a root mean square of 4.72. On their own k-mesh, these sums have 0.36 states per eV and atom at the Fermi level.", "The resistivity times λ is 12.2 × 10⁻¹⁶ Ω m² in the ab plane and 17.3 along c, with a harmonic mean of 13.6."]}, "run_times": {"this_property": ["r²SCAN single point with band energies, 3 runs (4 atoms, 768 k-points): from 12 s (bands at 315 k-points) to 19 s (bands at 320 k-points) on 4 vCPUs (Intel Xeon), summing to 46 s.", "BoltzTraP2, band interpolation and Boltzmann transport, 2 runs (4 atoms, 4 bands): 7 s (135 irreducible k-points) and 7 s (315 irreducible k-points) on 4 vCPUs (AMD EPYC).", "Together these used 4.0 vCPU-minutes."]}}